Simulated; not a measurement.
{"formula": "PtGeS", "space_group": "P2_13", "property": "effective masses", "method": {"name": "r²SCAN without spin–orbit coupling or phonons, as the bare bands' conductivity masses, averaged over each edge's carriers at 300 K", "program": "The DFT code and BoltzTraP2 26.3.1", "known_error": "In our tests against HSE06 with spin–orbit coupling, r²SCAN's mean masses were 8% off for the electrons of 12 semiconductors and 13% off for the holes of nine, which were mostly too light."}, "notes": ["The distance to the next band is the least at one k-point, among the states within 0.1 eV of the edge.", "Coordinates of k are in the reciprocal axes of the conventional cell.", "The remaining notes are on the crystal's structure and ground state.", "The gap in r²SCAN is typically 20 to 30% too narrow, by our tests."], "structure": {"cell": {"a": 5.901}, "sites": [["Pt", "4a", 0.2508, 0.2508, 0.2508], ["Ge", "4a", 0.8636, 0.8636, 0.8636], ["S", "4a", 0.6357, 0.6357, 0.6357]], "relaxed_in": "r²SCAN", "starting_structure": "a guess, made by putting other elements into another crystal's structure, and relaxing or resizing it with learned potentials"}, "values": {"electron_mass_mₑ": 1.8, "electron_density_of_states_mass_mₑ": 5.7, "effective_density_of_conduction_states_at_300_K_per_cm3": 3.4e+20, "conduction_bottom_at": "near k = (0.2, 0, 0)", "distance_to_the_next_conduction_band_eV": 0.0, "hole_mass_mₑ": 0.37, "hole_density_of_states_mass_mₑ": 2.1, "effective_density_of_valence_states_at_300_K_per_cm3": 7.5e+19, "valence_top_at": "near k = (0.4, 0.37, 0)", "distance_to_the_next_valence_band_eV": 0.14}, "ground_state": {"method": "r²SCAN", "program": "dft", "energy_above_hull_meV_per_atom": 18, "magnetic_order": "none"}, "notes_on_the_results": {"notes": ["The remaining notes are on the crystal's structure and ground state.", "The crystal lies 18 meV per atom above another structure of this formula, one from the Materials Project in space group Pca2_1."]}, "run_times": {"this_property": ["r²SCAN single point with band energies, 2 runs (12 atoms, 54 k-points): 5 s (bands at 1 k-point) and 10 s (bands at 22 k-points) on 4 vCPUs (AMD EPYC).", "r²SCAN single point with band energies, 5 runs (12 atoms, 54 k-points): from 16 s (bands at 139 k-points) to 32 s (bands at 320 k-points) on 16 vCPUs (AMD EPYC), summing to 1.9 min.", "BoltzTraP2, band interpolation and Boltzmann transport (12 atoms, 6 bands, 617 irreducible k-points): 17 s on 4 vCPUs (AMD EPYC).", "Together these used 33 vCPU-minutes."]}}